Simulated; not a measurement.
{"formula": "Ti3W2O12", "space_group": "Pbcn", "property": "spin–orbit splittings at the band edges", "method": {"name": "r²SCAN with spin–orbit coupling", "program": "dft", "known_error": "In our tests on 11 semiconductors with no atom heavier than tellurium, r²SCAN's split-off energies were typically 5% under the measured ones (in Carrier and Wei, arXiv:cond-mat/0403409), while its gaps are usually too narrow, and its spin splittings have had only one test against measurement (Sakano et al., arXiv:1205.3005)."}, "notes": ["The bands, and so the gap, were made self-consistent with spin–orbit coupling, with no atom moved.", "The crystal has an inversion, which with time reversal keeps every level twofold, so no band's spins are split.", "Coordinates of k are in the reciprocal axes of the conventional cell.", "The remaining notes are on the crystal's structure and ground state.", "The gap in r²SCAN is typically 20 to 30% too narrow, by our tests."], "structure": {"cell": {"a": 12.956, "b": 9.249, "c": 9.326}, "sites": [["Ti", "4c", 0, 0.025, 0.25], ["Ti", "8d", 0.1411, 0.3925, 0.6149], ["W", "8d", 0.1208, 0.2481, 0.9677], ["O", "8d", 0.0219, 0.3146, 0.5668], ["O", "8d", 0.0676, 0.1384, 0.1223], ["O", "8d", 0.0915, 0.0895, 0.8415], ["O", "8d", 0.1374, 0.4132, 0.0842], ["O", "8d", 0.1627, 0.3559, 0.8034], ["O", "8d", 0.2459, 0.3146, 0.5051]], "relaxed_in": "r²SCAN", "starting_structure": "a calculated one from the Materials Project"}, "values": {"r²SCAN_gap_without_the_coupling_eV": 2.74, "r²SCAN_gap_with_the_coupling_eV": 2.73, "valence_top_at": "Γ", "conduction_bottom_at": "zone-boundary point k = (0, 0.5, 0)", "valence_spin_splitting_meV": 0, "valence_spin_splitting_coefficient_α_eV_Å": 0, "conduction_spin_splitting_meV": 0, "conduction_spin_splitting_coefficient_α_eV_Å": 0}, "ground_state": {"method": "r²SCAN", "program": "dft", "energy_above_hull_meV_per_atom": 106, "magnetic_order": "none"}, "notes_on_the_results": {"notes": ["Without the coupling, neither edge is a threefold level that lies clear of the other bands, so no split-off energy is given.", "The remaining notes are on the crystal's structure and ground state.", "The crystal's relaxation began in space group P2_1/c with 68 atoms in the primitive cell, and ended within 0.03 Å of the higher symmetry of space group Pbcn."]}, "run_times": {"this_property": ["r²SCAN+SOC single point with band energies (68 atoms, 8 k-points, with a search for the band edges over many further k-points): 2.7 min on 16 vCPUs (Intel Xeon)."]}}